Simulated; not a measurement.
{"formula": "Cs4KLiFe2F12", "space_group": "R-3m", "property": "relaxed structure and formation energy", "method": {"name": "r²SCAN+U (U = 2.5 eV on Fe)", "program": "dft", "known_error": "On oxides and halides with a U in our tests, it missed measured formation enthalpies by 0.03 eV per atom and volumes by 1% on average. Its competing phases and elements may have used any of our builds. Put on one zero, their energies agreed within 0.13 meV per atom in nine of ten, but about one magnetic run in fifty ended in another state."}, "notes": ["A learned potential took the relaxation's first steps, and DFT finished it. No distortion of lower symmetry was looked for, except any that an order of spins or orbitals brings, so the crystal may be unstable against one.", "The hull is built from a list of measured and predicted phases of these elements, in the same method. Most of those were relaxed by a learned potential and then loosely by DFT, which in a few left the potential's cell as it was.", "The energies of the metals with a U, and of O₂, F₂ and Cl₂, each have a shift that is fitted to measured formation enthalpies.", "In our tests on fluorides of Cr and Co, the method favoured the metal's higher valence by about 0.2 eV per metal atom, which bears on the energy above the hull.", "A label such as Cs1 counts that element's sites, in the structure's order.", "Our list of phases has no other structure of this formula, so none was compared.", "In our tests on five chlorides and bromides, the gap in r²SCAN with a U was up to 1.5 eV too narrow. We have tested no fluoride, whose gap may be several eV too narrow.", "r²SCAN+U can choose the wrong magnetic order, or give one to a crystal that really has none."], "caution": "Some of these results are doubtful; see the notes after them.", "structure": {"cell": {"a": 6.344, "c": 30.877}, "sites": [["Cs", "6c", 0, 0, 0.1333], ["Cs", "6c", 0, 0, 0.2855], ["K", "3a", 0, 0, 0], ["Li", "3b", 0, 0, 0.5], ["Fe", "6c", 0, 0, 0.4159], ["F", "18h", 0.1384, 0.8616, 0.4565], ["F", "18h", 0.1457, 0.8543, 0.6184]], "relaxed_in": "r²SCAN+U (U = 2.5 eV on Fe)", "before_relaxation": {"source": "a calculated one from the Materials Project", "space_group": "R-3m", "cell": {"a": 6.325, "c": 30.74}, "sites": [["Cs", "6c", 0, 0, 0.1333], ["Cs", "6c", 0, 0, 0.2852], ["K", "3a", 0, 0, 0], ["Li", "3b", 0, 0, 0.5], ["Fe", "6c", 0, 0, 0.416], ["F", "18h", 0.1387, 0.8613, 0.4568], ["F", "18h", 0.146, 0.854, 0.6184]]}}, "values": {"formation_energy_eV_per_atom": -2.973, "energy_above_hull_meV_per_atom": 0, "band_gap_eV": 4.02, "gap_is_direct": true, "least_direct_gap_eV": 4.02, "density_g_per_cm3": 4.25, "volume_Å3_per_atom": 17.93, "magnetic_order": "antiferromagnetic", "kind_of_order_is_decided_in_this_method": false, "net_moment_μB_per_formula_unit": 0.0, "dimensions_of_bonding": 3, "is_polar": false, "nearest_neighbours_Å": {"Fe–F": 1.92, "Li–F": 2.03, "K–F": 2.54, "Cs–F": 3.16}, "neighbours": {"Cs1 and Cs2": "12 F at 3.16 to 3.37 Å", "K": "6 F at 2.54 Å [KF₆ octahedron]", "Li": "6 F at 2.03 Å [LiF₆ octahedron, angles 81 to 99°]", "Fe": "6 F (3 at 1.92 and 3 at 1.97 Å) [FeF₆ octahedron, angles 84 to 92°]", "F1": "1 Fe at 1.97 Å, 1 Li at 2.03 Å and 4 Cs (1 at 3.16 and 3 at 3.20 Å)", "F2": "1 Fe at 1.92 Å, 1 K at 2.54 Å and 4 Cs (2 at 3.18, 1 at 3.34 and 1 at 3.37 Å)"}, "shortest_distances_of_other_pairs_Å": {"Li–Fe": 2.6, "Cs–Li": 3.8, "Cs–Fe": 3.82, "Cs–K": 3.95}, "lowest_mixture_of_other_formulas": [{"formula": "Cs2KFeF6", "space_group": "Fm-3m", "share_of_atoms": 0.5, "formation_energy_eV_per_atom": -2.976, "structure_is_from": "the Materials Project"}, {"formula": "Cs2FeF5", "space_group": "Pnma", "share_of_atoms": 0.4, "formation_energy_eV_per_atom": -2.917, "structure_is_from": "the Materials Project"}, {"formula": "LiF", "space_group": "Fm-3m", "share_of_atoms": 0.1, "formation_energy_eV_per_atom": -3.182, "structure_is_from": "the Materials Project"}], "energy_above_that_mixture_meV_per_atom": -1}, "notes_on_the_results": {"notes": ["The lowest orders that were compared lie within 1 meV per magnetic atom of each other, so in this method the crystal would order only below about 10 K, if at all, unless other pairs of spins couple more strongly.", "Through its 6 F, Li shares faces with 2 Fe. Through its 6 F, Fe shares a face with 1 Li. That count leaves out Cs and K.", "The formation energy is relative to bcc Cs, bcc K, bcc Li, Fe's fitted energy and F₂'s fitted energy.", "The relaxed crystal is itself among the listed phases, one from the Materials Project, and the Materials Project or the COD lists a sample in its space group.", "The magnetic order is undecided, since the lowest states are too close to rank with confidence.", "The gap depends on the order: in r²SCAN+U and on the same k-points, another state, with a net moment of 10.0 μB per formula unit, has a gap that is 0.08 eV narrower.", "Occupations of the d shells' natural orbitals, out of 1 for each spin, with U = 2.5 eV on Fe: Fe, majority 1.00, 0.99 × 4 and minority 0.21 × 2, 0.08 × 3.", "The band gap is direct, at the zone-boundary point k = (0.5, 0, 0.5). The conduction bands are as low at the zone-boundary point k = (0, 0.5, 1), to within 0.01 eV. Here k is in the reciprocal axes of the conventional cell."]}, "run_times": {"relaxation_and_ground_state": ["r²SCAN+U single point, 6 runs (20 atoms, spin-polarised): from 10 s to 19 s (both of those: 25 k-points, light settings) on 4 vCPUs (AMD EPYC), summing to 89 s.", "r²SCAN+U single point, 8 runs (spin-polarised): from 8 s to 14 s (both of those: 40 atoms, 16 k-points, light settings) on 16 vCPUs (AMD EPYC), summing to 85 s.", "r²SCAN+U relaxation (20 atoms, 36 k-points, spin-polarised, 6 steps): 9 s on 16 vCPUs (AMD EPYC).", "r²SCAN+U single point (20 atoms, 25 k-points, light settings): 9 s on 4 vCPUs (AMD EPYC).", "r²SCAN+U single point with band energies, 2 runs (20 atoms, 108 k-points, spin-polarised): 29 s (bands at 40 k-points) and 56 s (bands at 37 k-points) on 16 vCPUs.", "Together these used 54 vCPU-minutes."]}}